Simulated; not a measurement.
{"formula": "Ba3Zn2Bi4", "space_group": "C2/m", "property": "optical response and colour of a metal", "method": {"name": "r²SCAN+rVV10", "program": "dft", "known_error": "In our tests on 21 metals, its reflectance near 633 nm missed the measured one by 4 percentage points in the median, but by 19 to 28 in copper, TiN and AuAl₂, and in an earlier test by 38 in VN."}, "notes": ["The spectrum is that of independent particles, without local fields or spin–orbit coupling. The free electrons' damping isn't calculated, but taken as 0.1 eV. The transitions between bands are smeared by 0.1 eV, and their lifetimes, which would smooth peaks and dips, are left out.", "A reflectance is a flat surface's at normal incidence, and the colour is that of its mirror reflection in daylight. They and ε are means over polarisations. The film is free-standing and has that mean ε, and the sunlight is AM1.5G. The sphere is far smaller than the wavelength, and a value for a range is a mean over photon energy.", "The lowest plasmon is taken as the first energy at which ε₁ rises through zero with an ε₂ under 2, or under 5 if that zero is sharp. The strongest peak of energy loss can lie far higher. Over 8 eV ε₁ often grazes zero, so the plasmon can be many eV wide, and another zero could have counted. Its energy hasn't been tested against measurement."], "structure": {"cell": {"a": 13.386, "b": 4.84, "c": 10.174, "beta": 112.61}, "sites": [["Ba", "2a", 0, 0, 0], ["Ba", "4i", 0.3769, 0, 0.3135], ["Zn", "4i", 0.3046, 0, 0.6479], ["Bi", "4i", 0.1031, 0, 0.3991], ["Bi", "4i", 0.2903, 0, 0.9158]], "relaxed_in": "r²SCAN+rVV10", "starting_structure": "a calculated one from the Alexandria database"}, "values": {"unscreened_plasma_energy_of_free_electrons_eV": 2.23, "least_unscreened_plasma_energy_over_polarisations_eV": 1.34, "polarisation_of_plasmon_and_onset": "in the direction in which the crystal conducts best", "lowest_plasmon_eV": 9.97, "interband_onset_eV": null, "reflectance_percent": {"450 nm": 49, "550 nm": 48, "633 nm": 41, "650 nm": 40}, "permittivity_at_633_nm": {"ε1": 11, "ε2": 13}, "interband_ε2": {"0.5 eV": 29, "0.75 eV": 20, "1 eV": 9.7, "1.25 eV": 13, "1.5 eV": 13, "2 eV": 13, "3 eV": 14, "5 eV": 6.9}, "colour_CIELAB": {"L*": 74, "a*": -4, "b*": -3, "C*": 5}, "sunlight_absorbed_by_an_opaque_piece_percent": 55, "daylight_through_a_10_nm_film_percent": 26, "width_of_hyperbolic_range_eV": 0.0, "absorption_of_a_small_sphere_in_water_um2_per_um3": {"400 to 700 nm": 12, "700 to 1350 nm": 5.6}, "mean_interband_ε2_from_800_to_2500_nm": 16}, "ground_state": {"method": "r²SCAN+rVV10", "program": "dft", "energy_above_hull_meV_per_atom": 78, "magnetic_order": "none"}, "notes_on_the_results": {"notes": ["The free electrons' plasma energy is 2.23 eV (2.8 at 20° from c, 2.4 along b and 1.3 at 42° from a). The plasmon is given for light polarised in the direction in which the crystal conducts best. That polarisation's ε₁ first rises through zero at 0.46 eV, but with an ε₂ of 50 that is too damped to count as a plasmon. The lowest zero that is sharp, or has little loss, is the plasmon at 9.97 eV.", "Up to 8 eV, the mean ε₂ of the transitions between bands has a local peak of 18 at 2.4 eV. For light polarised in the direction in which the crystal conducts best, the ε₂ of the transitions between bands is already over 1 at 0.3 eV, the lowest energy that is looked at, so no onset is given. A clear window, in which it stays under 1 just above the plasmon, is looked for only where the plasmon lies under 5 eV.", "At 633 nm, by axis, ε is 7.4 + 15i at 26° from c, 11 + 9.3i at 49° from a and 14 + 13i along b. Depending on the polarisation, the reflectance runs from 35 to 45%, a contrast of 10 points.", "The absorption of a small sphere of it in water has no strong, clear peak between 0.5 and 5 eV, but rises to 76 μm² per μm³ by 5 eV. The sphere's plasmon needs ε₁ near −3.5 and a small ε₂.", "From 2.27 eV to 3.62 eV, ε₁ is negative for one polarisation and positive for another, and that is the widest of several such stretches. But to count as hyperbolic it has to be larger in size than ε₂ in both, and no such range is 0.05 eV wide. Within that stretch it comes nearest at 3.11 eV, where ε is −3.3 + 11i at 9° from c and 4.8 + 16i nearly perpendicular to the bc plane.", "The remaining notes are on the crystal's structure and ground state.", "Another structure of this formula, one built by analogy with a form of Ba₃Zn₂As₄, in space group C2/m too but with its atoms arranged differently, lies 58 meV per atom below the crystal."]}, "run_times": {"this_property": ["r²SCAN+rVV10 single point with independent-particle optics (9 atoms, 240 k-points, 155 bands, k·p interpolation between the k-points): 1.9 min on 16 vCPUs (Intel Xeon)."]}}